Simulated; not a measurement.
{"formula": "Ni2IrZnB", "space_group": "P4/mmm", "property": "Mössbauer parameters", "of": {"nucleus": "193Ir"}, "method": {"name": "r²SCAN", "program": "dft", "known_error": "These runs use's own PAW data, which differ from the ground state's."}, "notes": ["Spin–orbit coupling is left out, which can move the gradients at and beside Ir. In our tests it moved some heavy elements' by next to nothing, and Bi's in Bi₂Se₃ by over half."], "structure": {"cell": {"a": 3.814, "c": 4.004}, "sites": [["Ni", "2e", 0, 0.5, 0.5], ["Ir", "1a", 0, 0, 0], ["Zn", "1c", 0.5, 0.5, 0], ["B", "1b", 0, 0, 0.5]], "relaxed_in": "r²SCAN", "starting_structure": "a calculated one from the Alexandria database"}, "values": {"sites": {"Ir": {"isomer_shift_mm_per_s": -0.5, "quadrupole_splitting_mm_per_s": -4.23, "Vzz_1e21_V_per_m2": -27.4, "asymmetry": 0, "Vzz_axis": "along c (towards a neighbouring B)"}}}, "ground_state": {"method": "r²SCAN", "program": "dft", "energy_above_hull_meV_per_atom": 111, "magnetic_order": "none"}, "notes_on_the_results": {"notes": ["The parameters are for atoms at rest. Velocities are for the γ ray of 73 keV. The splitting has the sign of eQVzz, for the ground level's tabulated quadrupole moment Q of +751 mb (Stone, IAEA, INDC(NDS)-0833, 2021).", "By Löwdin's projections in the DFT code, Ir's d orbitals hold 8.17 electrons, and dxy + dx²−y² − (dxz + dyz)/2 − dz² is +0.44, with z along the axis of Vzz. These counts move charge from anions to cations, so they compare only between sites with like neighbours, and to about 0.03 electron. A positive imbalance makes Vzz more positive, but uneven p orbitals, which aren't counted, often outweigh it.", "The isomer shift is against Ir metal, from the density at the nucleus by a straight line that is fitted to the measured shifts of 7 sites. So few sites make the known error itself unsure, and five of them are complex ions, which we calculated in salts of our own choice."]}, "run_times": {"this_property": ["r²SCAN single point with electric field gradients (5 atoms, 6,300 k-points): 47 s on 4 vCPUs (Intel Xeon).", "r²SCAN single point with electric field gradients on a coarser k-mesh as a check (5 atoms, 3,136 k-points): 23 s on 4 vCPUs (Intel Xeon).", "r²SCAN single point (5 atoms, 1,452 k-points): 22 s on 4 vCPUs (Intel Xeon).", "Together these used 6.1 vCPU-minutes."]}}